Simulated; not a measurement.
{"formula": "Li4Cd", "space_group": "C2/m", "property": "optical response and colour of a metal", "method": {"name": "r²SCAN", "program": "dft", "known_error": "In our tests on 21 metals, its reflectance near 633 nm missed the measured one by 4 percentage points in the median, but by 19 to 28 in copper, TiN and AuAl₂, and in an earlier test by 38 in VN."}, "notes": ["The spectrum is that of independent particles, without local fields or spin–orbit coupling. The free electrons' damping isn't calculated, but taken as 0.1 eV. The transitions between bands are smeared by 0.1 eV, and their lifetimes, which would smooth peaks and dips, are left out.", "A reflectance is a flat surface's at normal incidence, and the colour is that of its mirror reflection in daylight. They and ε are means over polarisations. The film is free-standing and has that mean ε, and the sunlight is AM1.5G. The sphere is far smaller than the wavelength, and a value for a range is a mean over photon energy. The dip is the lowest clear local minimum from 390 to 750 nm, and its place is only rough.", "The lowest plasmon is taken as the first energy at which ε₁ rises through zero with an ε₂ under 2, or under 5 if that zero is sharp. The strongest peak of energy loss can lie far higher. Over 8 eV ε₁ often grazes zero, so the plasmon can be many eV wide, and another zero could have counted. Its energy hasn't been tested against measurement.", "The remaining notes are on the crystal's structure and ground state.", "The crystal's structure is within 0.1 Å of space group I4/m."], "values": {"unscreened_plasma_energy_of_free_electrons_eV": 6.35, "least_unscreened_plasma_energy_over_polarisations_eV": 6.26, "polarisation_of_plasmon_and_onset": "none, as they are those of the mean ε", "lowest_plasmon_eV": 8.2, "interband_onset_eV": null, "reflectance_percent": {"450 nm": 49, "550 nm": 87, "633 nm": 89, "650 nm": 89}, "permittivity_at_633_nm": {"ε1": -12, "ε2": 2.8}, "dip_in_reflectance": {"wavelength_nm": 440, "reflectance_percent": 42}, "interband_ε2": {"0.5 eV": 46, "0.75 eV": 38, "1 eV": 19, "1.25 eV": 8.7, "1.5 eV": 5.1, "2 eV": 2.2, "3 eV": 5.3, "5 eV": 1.7}, "plasmonic_quality_−ε1/ε2_at_633_nm": 4.4, "colour_CIELAB": {"L*": 94, "a*": -7, "b*": 26, "C*": 27}, "sunlight_absorbed_by_an_opaque_piece_percent": 17, "daylight_through_a_10_nm_film_percent": 65, "width_of_hyperbolic_range_eV": 0.0, "absorption_of_a_small_sphere_in_water_um2_per_um3": {"400 to 700 nm": 48, "700 to 1350 nm": 1.9}, "mean_interband_ε2_from_800_to_2500_nm": 23}, "structure": {"cell": {"a": 9.349, "b": 4.262, "c": 6.608, "beta": 134.71}, "sites": [["Li", "4i", 0.2072, 0, 0.6041], ["Li", "4i", 0.3966, 0, 0.1892], ["Cd", "2a", 0, 0, 0]], "relaxed_in": "r²SCAN", "starting_structure": "a calculated one from the Alexandria database"}, "ground_state": {"method": "r²SCAN", "program": "dft", "energy_above_hull_meV_per_atom": 0, "magnetic_order": "none"}, "notes_on_the_results": {"notes": ["The free electrons' plasma energy is 6.35 eV (6.5 along b, 6.3 perpendicular to the bc plane and 6.3 along c). With the transitions between bands, the lowest plasmon lies at 8.20 eV, where the mean ε₁ rises through zero and ε₂, with the free electrons' part, is 0.38.", "Up to 8 eV, the mean ε₂ of the transitions between bands has local peaks of 51 at 0.6 eV and 5.1 at 3.1 eV. It is already over 1 at 0.3 eV, the lowest energy that is looked at, so no onset is given. A clear window, in which it stays under 1 just above the plasmon, is looked for only where the plasmon lies under 5 eV.", "Between 0.5 and 5 eV, a small sphere of it in water absorbs with its most prominent peak at 4.52 eV, where its cross-section for each volume is 175 μm² per μm³ and ε is −2.3 + 2.0i. The sphere's plasmon needs ε₁ near −3.5 and a small ε₂."]}, "run_times": {"this_property": ["r²SCAN single point with independent-particle optics (5 atoms, 640 k-points, 320-point k-mesh for the optics, 46 bands, k·p interpolation between the k-points): 48 s on 4 vCPUs (Intel Xeon)."]}}